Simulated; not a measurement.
{"formula": "Pb3Bi2Te6", "space_group": "R-3m", "property": "effective masses", "method": {"name": "r²SCAN+rVV10 without spin–orbit coupling or phonons, as the bare bands' conductivity masses, averaged over each edge's carriers at 300 K", "program": "The DFT code and BoltzTraP2 26.3.1", "known_error": "In our tests on two lead chalcogenides, of whose gaps spin–orbit coupling takes much, masses without it were about four times the measured ones or more."}, "notes": ["A carrier's mass is the harmonic mean over directions.", "The distance to the next band is the least at one k-point, among the states within 0.1 eV of the edge.", "Coordinates of k are in the reciprocal axes of the conventional cell.", "The remaining notes are on the crystal's structure and ground state.", "Without spin–orbit coupling, the gap in r²SCAN+rVV10 of a compound of Pb, Bi or Po can be far wider than the real one, as it is in PbTe and Bi₂Te₃.", "With spin–orbit coupling a gap in r²SCAN+rVV10 is usually too narrow, so it needn't be nearer the real one than the gap without."], "caution": "Some of these results are doubtful; see the notes after them.", "structure": {"cell": {"a": 4.495, "c": 65.111}, "sites": [["Pb", "3a", 0, 0, 0], ["Pb", "6c", 0, 0, 0.2743], ["Bi", "6c", 0, 0, 0.4525], ["Te", "6c", 0, 0, 0.0884], ["Te", "6c", 0, 0, 0.1888], ["Te", "6c", 0, 0, 0.3628]], "relaxed_in": "r²SCAN+rVV10", "starting_structure": "a calculated one, made by putting other elements into a structure from the Materials Project or the Crystallography Open Database and relaxing it with the learned potential PET-OMat"}, "values": {"electron_mass_mₑ": 0.4, "electron_masses_by_direction_mₑ": {"in the ab plane": 0.31, "along c": 0.97}, "electron_density_of_states_mass_mₑ": 0.4, "effective_density_of_conduction_states_at_300_K_per_cm3": 6.3e+18, "conduction_bottom_at": "zone-boundary point k = (0, 0, 1.5)", "distance_to_the_next_conduction_band_eV": 0.09, "hole_mass_mₑ": 0.23, "hole_masses_by_direction_mₑ": {"in the ab plane": 0.16, "along c": 1.3}, "hole_density_of_states_mass_mₑ": 0.25, "effective_density_of_valence_states_at_300_K_per_cm3": 3.2e+18, "valence_top_at": "zone-boundary point k = (0, 0, 1.5)", "distance_to_the_next_valence_band_eV": 0.08}, "ground_state": {"method": "r²SCAN+rVV10", "program": "dft", "energy_above_hull_meV_per_atom": 4, "magnetic_order": "none"}, "notes_on_the_results": {"notes": ["Spin–orbit coupling, which is left out, takes much of HSE06's gap, so the real masses may be far from these, and even several times lighter.", "With spin–orbit coupling HSE06 leaves little or no gap, so the real crystal may be a semimetal without these band edges.", "The remaining notes are on the crystal's structure and ground state.", "Learned potentials relaxed some other structures of this formula and put them higher, and DFT didn't calculate them, so one may still be lower."]}, "run_times": {"this_property": ["r²SCAN+rVV10 single point with band energies (11 atoms, 25 k-points, bands at 21 k-points): 21 s on 4 vCPUs (Intel Xeon).", "r²SCAN+rVV10 single point with band energies, 5 runs (11 atoms, 25 k-points): from 17 s to 42 s (both of those: bands at 320 k-points) on 16 vCPUs, summing to 2.3 min.", "BoltzTraP2, band interpolation and Boltzmann transport (11 atoms, 7 bands, 658 irreducible k-points): 18 s on 4 vCPUs (AMD EPYC).", "Together these used 39 vCPU-minutes."]}}